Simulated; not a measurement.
{"material": "amorphous Zr₀.₈Al₀.₂O₁.₃₈N₀.₃₅ on GaN", "family": "amorphous insulators on GaN and silicon carbide", "design": {"channel": "GaN", "host": "Zr", "guest": "Al", "share": 0.2, "nitrogen": 0.2}, "what": "one periodic stack of amorphous Zr₀.₈Al₀.₂O₁.₃₈N₀.₃₅ and GaN(0001), with two interfaces", "formula": "Al8Ga120Zr33H18N136O63", "method": "Quenched from the melt with the learned potential PET-MAD, and partly relaxed in r²SCAN with the channel's inner planes held. The barriers use this stack's line-up, HSE06 edges for the channel, and dielectric-dependent PBE0 edges for the vibrating glass. The channel is two mirrored halves, whose backs are capped with hydrogen and face each other across a gap.", "check_against_measurements": {"summary": "Barriers for holes were compared with 18 photoemission values from three groups, mostly of simple oxides on GaN. A change of insulator within one group's values was 0.63 eV off, against 1.03 eV for predicting no change, but among the metal oxides alone it was hardly better than predicting no change. Barriers for electrons failed the same check (1.6 eV off, no better than no change), and oxynitrides, the interface's own dipole and the other properties are unchecked.", "properties": {"barrier for holes": {"bar": "missed, with an error in a change of 0.63 eV, where 0.5 was allowed and predicting no change gives 1.03", "least_change_taken_as_resolved": "0.65 eV"}}, "failed": {"barrier for electrons": "an error in a change of 1.63 eV, against a bar of 0.50 and 1.60 for predicting no change"}}, "known_limit": "Against 12 measured cases on GaN and SiC, ten of this method's conduction edges were within about 0.8 eV, as often high as low. MgO's was about 3 eV too low, and that of an oxide of Al and Ti 1.5 eV too high. So a change in the barrier for electrons between insulators was no better than predicting none.", "caveats": ["By our own rule, a cell is partly crystallised if its cations' strongest Bragg peak is over half a perfect crystal's. Glassy ones have 0.15 to 0.4 of it, and some lie between.", "The hybrid's gaps of these glasses can miss those of real films by about 2 eV either way. Silica's is 9.9 eV against a measured 8.9 (Afanas'ev and Stesmans, 2000), and MgO's barriers on GaN are 2.3 eV for holes and 0.1 for electrons, against a measured 1.2 and 2.8 (Supardan and colleagues, 2019)."], "against_photoemission": "This very pair wasn't compared. In the check's ZrO₂ on GaN, the insulator's conduction edge over the channel's valence edge is 0.32 eV below one group's measured value, and the barrier for holes is 0.75 eV above one group's measured value. Nitrogen moves the valence edge, and this design may miss by another amount.", "quench_ps": 13.8, "partly_crystallised": false, "strongest_bragg_peak_of_the_cations": 0.232, "barriers_ev": {"electrons": 0.685, "holes": 0.581}, "r2scan_gap_at_one_k_point_ev": 2.43, "largest_force_left_ev_angstrom": 0.08, "structure_from_learned_potential": {"lattice_angstrom": [[9.567, 5.524, 0.0], [-9.567, 5.524, 0.0], [0.0, 0.0, 45.175]], "sites_fractional": [["Ga", 0.9995, 0.498, 0.6206], ["Ga", 0.1698, 0.8394, 0.6235], ["Ga", 0.997, 0.9956, 0.6222], ["Ga", 0.165, 0.3302, 0.6208], ["Ga", 0.3293, 0.6604, 0.6198], ["Ga", 0.3348, 0.1692, 0.6166], ["Ga", 0.4983, 0.4963, 0.6203], ["Ga", 0.6627, 0.8305, 0.6241], ["Ga", 0.4987, 0.9981, 0.6206], ["Ga", 0.6672, 0.3308, 0.6189], ["Ga", 0.8344, 0.6651, 0.6209], ["Ga", 0.8338, 0.1647, 0.6223], ["N", 0.1654, 0.669, 0.6078], ["N", 0.335, 0.9997, 0.6057], ["N", 0.1621, 0.1624, 0.6069], ["N", 0.3332, 0.4966, 0.6062], ["N", 0.4978, 0.8301, 0.6077], ["N", 0.5036, 0.3359, 0.6047], ["N", 0.6665, 0.6668, 0.6081], ["N", 0.8295, 0.9943, 0.6075], ["N", 0.666, 0.1626, 0.607], ["N", 0.8343, 0.4996, 0.6065], ["N", 0.0003, 0.8314, 0.6073], ["N", 0.9986, 0.3315, 0.6066], ["Ga", 0.1663, 0.6676, 0.5641], ["Ga", 0.3333, 0.9988, 0.5632], ["Ga", 0.1648, 0.1657, 0.5635], ["Ga", 0.3334, 0.4994, 0.5633], ["Ga", 0.5006, 0.833, 0.564], ["Ga", 0.5011, 0.3345, 0.5624], ["Ga", 0.6669, 0.6675, 0.5643], ["Ga", 0.8325, 0.9988, 0.5644], ["Ga", 0.6669, 0.1657, 0.5637], ["Ga", 0.8338, 0.5005, 0.5634], ["Ga", 0.0005, 0.8334, 0.5641], ["Ga", 0.9994, 0.3327, 0.5637], ["N", 0.0, 0.5, 0.5494], ["N", 0.1667, 0.8333, 0.5494], ["N", 0.0, 0.0, 0.5494], ["N", 0.1667, 0.3333, 0.5494], ["N", 0.3333, 0.6667, 0.5494], ["N", 0.3333, 0.1667, 0.5494], ["N", 0.5, 0.5, 0.5494], ["N", 0.6667, 0.8333, 0.5494], ["N", 0.5, 0.0, 0.5494], ["N", 0.6667, 0.3333, 0.5494], ["N", 0.8333, 0.6667, 0.5494], ["N", 0.8333, 0.1667, 0.5494], ["Ga", 0.0, 0.5, 0.5061], ["Ga", 0.1667, 0.8333, 0.5061], ["Ga", 0.0, 0.0, 0.5061], ["Ga", 0.1667, 0.3333, 0.5061], ["Ga", 0.3333, 0.6667, 0.5061], ["Ga", 0.3333, 0.1667, 0.5061], ["Ga", 0.5, 0.5, 0.5061], ["Ga", 0.6667, 0.8333, 0.5061], ["Ga", 0.5, 0.0, 0.5061], ["Ga", 0.6667, 0.3333, 0.5061], ["Ga", 0.8333, 0.6667, 0.5061], ["Ga", 0.8333, 0.1667, 0.5061], ["N", 0.1667, 0.6667, 0.4919], ["N", 0.3333, 1.0, 0.4919], ["N", 0.1667, 0.1667, 0.4919], ["N", 0.3333, 0.5, 0.4919], ["N", 0.5, 0.8333, 0.4919], ["N", 0.5, 0.3333, 0.4919], ["N", 0.6667, 0.6667, 0.4919], ["N", 0.8333, 1.0, 0.4919], ["N", 0.6667, 0.1667, 0.4919], ["N", 0.8333, 0.5, 0.4919], ["N", 0.0, 0.8333, 0.4919], ["N", 1.0, 0.3333, 0.4919], ["Ga", 0.1667, 0.6667, 0.4486], ["Ga", 0.3333, 1.0, 0.4486], ["Ga", 0.1667, 0.1667, 0.4486], ["Ga", 0.3333, 0.5, 0.4486], ["Ga", 0.5, 0.8333, 0.4486], ["Ga", 0.5, 0.3333, 0.4486], ["Ga", 0.6667, 0.6667, 0.4486], ["Ga", 0.8333, 1.0, 0.4486], ["Ga", 0.6667, 0.1667, 0.4486], ["Ga", 0.8333, 0.5, 0.4486], ["Ga", 0.0, 0.8333, 0.4486], ["Ga", 1.0, 0.3333, 0.4486], ["N", 0.0, 0.5, 0.4344], ["N", 0.1667, 0.8333, 0.4344], ["N", 0.0, 0.0, 0.4344], ["N", 0.1667, 0.3333, 0.4344], ["N", 0.3333, 0.6667, 0.4344], ["N", 0.3333, 0.1667, 0.4344], ["N", 0.5, 0.5, 0.4344], ["N", 0.6667, 0.8333, 0.4344], ["N", 0.5, 0.0, 0.4344], ["N", 0.6667, 0.3333, 0.4344], ["N", 0.8333, 0.6667, 0.4344], ["N", 0.8333, 0.1667, 0.4344], ["Ga", 0.0, 0.5, 0.3911], ["Ga", 0.1667, 0.8333, 0.3911], ["Ga", 0.0, 0.0, 0.3911], ["Ga", 0.1667, 0.3333, 0.3911], ["Ga", 0.3333, 0.6667, 0.3911], ["Ga", 0.3333, 0.1667, 0.3911], ["Ga", 0.5, 0.5, 0.3911], ["Ga", 0.6667, 0.8333, 0.3911], ["Ga", 0.5, 0.0, 0.3911], ["Ga", 0.6667, 0.3333, 0.3911], ["Ga", 0.8333, 0.6667, 0.3911], ["Ga", 0.8333, 0.1667, 0.3911], ["N", 0.1667, 0.6667, 0.377], ["N", 0.3333, 1.0, 0.377], ["N", 0.1667, 0.1667, 0.377], ["N", 0.3333, 0.5, 0.377], ["N", 0.5, 0.8333, 0.377], ["N", 0.5, 0.3333, 0.377], ["N", 0.6667, 0.6667, 0.377], ["N", 0.8333, 1.0, 0.377], ["N", 0.6667, 0.1667, 0.377], ["N", 0.8333, 0.5, 0.377], ["N", 0.0, 0.8333, 0.377], ["N", 1.0, 0.3333, 0.377], ["H", 0.3333, 1.0, 0.3544], ["H", 0.1667, 0.1667, 0.3544], ["H", 0.3333, 0.5, 0.3544], ["H", 0.5, 0.8333, 0.3544], ["H", 0.6667, 0.6667, 0.3544], ["H", 0.6667, 0.1667, 0.3544], ["H", 0.8333, 0.5, 0.3544], ["H", 0.0, 0.8333, 0.3544], ["H", 1.0, 0.3333, 0.3544], ["Ga", 0.0042, 0.5082, 0.001], ["Ga", 0.1662, 0.8424, 0.0024], ["Ga", 0.0093, 0.0124, 0.9958], ["Ga", 0.165, 0.3399, 0.9999], ["Ga", 0.3336, 0.6731, 0.9991], ["Ga", 0.3397, 0.1767, 0.0008], ["Ga", 0.4999, 0.5054, 0.0015], ["Ga", 0.6705, 0.8395, 0.9998], ["Ga", 0.5014, 0.0062, 0.9993], ["Ga", 0.6725, 0.3429, 0.9995], ["Ga", 0.8374, 0.6727, 0.002], ["Ga", 0.8333, 0.1727, 0.9985], ["N", 0.171, 0.6759, 0.0145], ["N", 0.3365, 0.008, 0.0145], ["N", 0.1713, 0.1754, 0.0134], ["N", 0.3326, 0.5061, 0.0133], ["N", 0.5008, 0.8376, 0.0135], ["N", 0.5056, 0.3422, 0.0146], ["N", 0.6676, 0.6716, 0.0141], ["N", 0.84, 0.0071, 0.0127], ["N", 0.6674, 0.1722, 0.014], ["N", 0.8364, 0.5067, 0.0155], ["N", 0.0001, 0.8442, 0.0143], ["N", 0.0, 0.337, 0.0147], ["Ga", 0.1674, 0.6674, 0.0576], ["Ga", 0.3346, 0.0014, 0.0576], ["Ga", 0.1665, 0.1671, 0.0569], ["Ga", 0.3326, 0.5006, 0.0573], ["Ga", 0.5001, 0.8339, 0.057], ["Ga", 0.5012, 0.3342, 0.0577], ["Ga", 0.6669, 0.6677, 0.0575], ["Ga", 0.8353, 0.0016, 0.0563], ["Ga", 0.6672, 0.1673, 0.057], ["Ga", 0.8335, 0.5003, 0.0579], ["Ga", 0.9998, 0.8356, 0.0575], ["Ga", 0.9996, 0.3331, 0.0574], ["N", 0.0, 0.5, 0.0717], ["N", 0.1667, 0.8333, 0.0717], ["N", 0.0, 0.0, 0.0717], ["N", 0.1667, 0.3333, 0.0717], ["N", 0.3333, 0.6667, 0.0717], ["N", 0.3333, 0.1667, 0.0717], ["N", 0.5, 0.5, 0.0717], ["N", 0.6667, 0.8333, 0.0717], ["N", 0.5, 0.0, 0.0717], ["N", 0.6667, 0.3333, 0.0717], ["N", 0.8333, 0.6667, 0.0717], ["N", 0.8333, 0.1667, 0.0717], ["Ga", 0.0, 0.5, 0.115], ["Ga", 0.1667, 0.8333, 0.115], ["Ga", 0.0, 0.0, 0.115], ["Ga", 0.1667, 0.3333, 0.115], ["Ga", 0.3333, 0.6667, 0.115], ["Ga", 0.3333, 0.1667, 0.115], ["Ga", 0.5, 0.5, 0.115], ["Ga", 0.6667, 0.8333, 0.115], ["Ga", 0.5, 0.0, 0.115], ["Ga", 0.6667, 0.3333, 0.115], ["Ga", 0.8333, 0.6667, 0.115], ["Ga", 0.8333, 0.1667, 0.115], ["N", 0.1667, 0.6667, 0.1292], ["N", 0.3333, 1.0, 0.1292], ["N", 0.1667, 0.1667, 0.1292], ["N", 0.3333, 0.5, 0.1292], ["N", 0.5, 0.8333, 0.1292], ["N", 0.5, 0.3333, 0.1292], ["N", 0.6667, 0.6667, 0.1292], ["N", 0.8333, 1.0, 0.1292], ["N", 0.6667, 0.1667, 0.1292], ["N", 0.8333, 0.5, 0.1292], ["N", 0.0, 0.8333, 0.1292], ["N", 1.0, 0.3333, 0.1292], ["Ga", 0.1667, 0.6667, 0.1725], ["Ga", 0.3333, 1.0, 0.1725], ["Ga", 0.1667, 0.1667, 0.1725], ["Ga", 0.3333, 0.5, 0.1725], ["Ga", 0.5, 0.8333, 0.1725], ["Ga", 0.5, 0.3333, 0.1725], ["Ga", 0.6667, 0.6667, 0.1725], ["Ga", 0.8333, 1.0, 0.1725], ["Ga", 0.6667, 0.1667, 0.1725], ["Ga", 0.8333, 0.5, 0.1725], ["Ga", 0.0, 0.8333, 0.1725], ["Ga", 1.0, 0.3333, 0.1725], ["N", 0.0, 0.5, 0.1866], ["N", 0.1667, 0.8333, 0.1866], ["N", 0.0, 0.0, 0.1866], ["N", 0.1667, 0.3333, 0.1866], ["N", 0.3333, 0.6667, 0.1866], ["N", 0.3333, 0.1667, 0.1866], ["N", 0.5, 0.5, 0.1866], ["N", 0.6667, 0.8333, 0.1866], ["N", 0.5, 0.0, 0.1866], ["N", 0.6667, 0.3333, 0.1866], ["N", 0.8333, 0.6667, 0.1866], ["N", 0.8333, 0.1667, 0.1866], ["Ga", 0.0, 0.5, 0.23], ["Ga", 0.1667, 0.8333, 0.23], ["Ga", 0.0, 0.0, 0.23], ["Ga", 0.1667, 0.3333, 0.23], ["Ga", 0.3333, 0.6667, 0.23], ["Ga", 0.3333, 0.1667, 0.23], ["Ga", 0.5, 0.5, 0.23], ["Ga", 0.6667, 0.8333, 0.23], ["Ga", 0.5, 0.0, 0.23], ["Ga", 0.6667, 0.3333, 0.23], ["Ga", 0.8333, 0.6667, 0.23], ["Ga", 0.8333, 0.1667, 0.23], ["N", 0.1667, 0.6667, 0.2441], ["N", 0.3333, 1.0, 0.2441], ["N", 0.1667, 0.1667, 0.2441], ["N", 0.3333, 0.5, 0.2441], ["N", 0.5, 0.8333, 0.2441], ["N", 0.5, 0.3333, 0.2441], ["N", 0.6667, 0.6667, 0.2441], ["N", 0.8333, 1.0, 0.2441], ["N", 0.6667, 0.1667, 0.2441], ["N", 0.8333, 0.5, 0.2441], ["N", 0.0, 0.8333, 0.2441], ["N", 1.0, 0.3333, 0.2441], ["H", 0.3333, 1.0, 0.2667], ["H", 0.1667, 0.1667, 0.2667], ["H", 0.3333, 0.5, 0.2667], ["H", 0.5, 0.8333, 0.2667], ["H", 0.6667, 0.6667, 0.2667], ["H", 0.6667, 0.1667, 0.2667], ["H", 0.8333, 0.5, 0.2667], ["H", 0.0, 0.8333, 0.2667], ["H", 1.0, 0.3333, 0.2667], ["N", 0.4323, 0.3642, 0.7508], ["O", 0.2213, 0.5933, 0.8236], ["O", 0.8023, 0.8052, 0.8537], ["O", 0.9889, 0.4419, 0.7175], ["O", 0.5308, 0.8731, 0.7267], ["O", 0.3144, 0.1261, 0.8021], ["O", 0.4515, 0.8616, 0.9062], ["O", 0.7145, 0.9113, 0.8953], ["O", 0.6561, 0.1533, 0.9047], ["Zr", 0.0678, 0.5881, 0.8819], ["Al", 0.8574, 0.3692, 0.9456], ["O", 0.9659, 0.9705, 0.6633], ["Zr", 0.1936, 0.9469, 0.8739], ["O", 0.7694, 0.7739, 0.7732], ["N", 0.8372, 0.1846, 0.9557], ["Al", 0.9984, 0.188, 0.9413], ["O", 0.254, 0.7977, 0.773], ["Zr", 0.9144, 0.0223, 0.8656], ["Zr", 0.1521, 0.4755, 0.6859], ["O", 0.9959, 0.4871, 0.662], ["N", 0.1835, 0.8875, 0.6642], ["O", 0.8328, 0.8183, 0.7094], ["Al", 0.6671, 0.7347, 0.8825], ["Zr", 0.2303, 0.2969, 0.7532], ["Zr", 0.7498, 0.0905, 0.8061], ["O", 0.1611, 0.3433, 0.9572], ["N", 0.9297, 0.4328, 0.846], ["O", 0.7443, 0.0823, 0.8537], ["O", 0.3328, 0.4127, 0.8482], ["Zr", 0.3322, 0.5005, 0.9317], ["O", 0.8983, 0.4338, 0.9073], ["Zr", 0.7467, 0.444, 0.8163], ["N", 0.5264, 0.7322, 0.855], ["O", 0.4516, 0.0717, 0.7621], ["Zr", 0.5859, 0.5556, 0.767], ["O", 0.5782, 0.6599, 0.727], ["O", 0.8455, 0.0556, 0.7159], ["N", 0.9644, 0.1995, 0.9007], ["Zr", 0.476, 0.129, 0.8237], ["N", 0.0437, 0.0444, 0.952], ["O", 0.6903, 0.4443, 0.773], ["O", 0.3732, 0.1892, 0.6562], ["Zr", 0.8249, 0.4426, 0.6927], ["O", 0.3198, 0.6661, 0.9556], ["O", 0.6701, 0.8519, 0.9592], ["Zr", 0.103, 0.7009, 0.808], ["O", 0.3992, 0.9947, 0.8586], ["O", 0.3667, 0.2044, 0.9599], ["N", 0.052, 0.2426, 0.8464], ["Zr", 0.6597, 0.9867, 0.9338], ["O", 0.9442, 0.6373, 0.7121], ["Al", 0.2286, 0.146, 0.9336], ["O", 0.1925, 0.5048, 0.8949], ["O", 0.1557, 0.8545, 0.9616], ["Zr", 0.0118, 0.8273, 0.6894], ["O", 0.3129, 0.1696, 0.8594], ["Zr", 0.4195, 0.6016, 0.823], ["Zr", 0.2319, 0.9872, 0.7632], ["Zr", 0.2036, 0.2077, 0.8271], ["O", 0.4402, 0.1661, 0.7046], ["O", 0.7862, 0.7, 0.9076], ["O", 0.8884, 0.6472, 0.8196], ["O", 0.4683, 0.9768, 0.6636], ["Zr", 0.4706, 0.8787, 0.7719], ["O", 0.5179, 0.5684, 0.902], ["Zr", 0.5406, 0.9155, 0.8643], ["O", 0.0718, 0.8591, 0.7909], ["O", 0.473, 0.6968, 0.7811], ["N", 0.6442, 0.4492, 0.7078], ["O", 0.1197, 0.3264, 0.7222], ["Zr", 0.9872, 0.8286, 0.9317], ["O", 0.7385, 0.27, 0.7245], ["Zr", 0.6666, 0.6335, 0.6892], ["O", 0.8363, 0.147, 0.6619], ["Zr", 0.3003, 0.8298, 0.9364], ["O", 0.4929, 0.5154, 0.9591], ["O", 0.5783, 0.365, 0.9069], ["O", 0.8384, 0.6783, 0.9605], ["Zr", 0.0538, 0.4039, 0.8114], ["O", 0.5792, 0.332, 0.8439], ["Al", 0.3513, 0.0393, 0.6753], ["O", 0.6694, 0.3328, 0.6599], ["Al", 0.5169, 0.3261, 0.677], ["O", 0.9285, 0.2447, 0.7797], ["Al", 0.8295, 0.999, 0.6773], ["N", 0.1184, 0.7664, 0.9075], ["O", 0.8405, 0.6598, 0.6631], ["Zr", 0.1004, 0.6491, 0.7387], ["N", 0.0207, 0.5342, 0.7805], ["Zr", 0.8383, 0.2643, 0.8791], ["O", 0.2554, 0.6561, 0.7147], ["O", 0.698, 0.0022, 0.7665], ["Al", 0.1402, 0.3241, 0.8833], ["Zr", 0.7205, 0.8644, 0.7386], ["O", 0.3218, 0.6443, 0.6612], ["O", 0.0029, 0.5052, 0.9615], ["Zr", 0.8889, 0.8318, 0.8117], ["Zr", 0.5232, 0.1863, 0.9339], ["O", 0.0326, 0.9644, 0.8952], ["O", 0.5143, 0.4806, 0.6612], ["N", 0.5288, 0.9637, 0.8141], ["N", 0.648, 0.8289, 0.6681], ["N", 0.4924, 0.0034, 0.9566], ["Zr", 0.9008, 0.2407, 0.7356], ["O", 0.0714, 0.9934, 0.84], ["O", 0.149, 0.8658, 0.7267], ["N", 0.6862, 0.36, 0.9571], ["O", 0.3078, 0.054, 0.914], ["N", 0.2707, 0.3044, 0.9081], ["Zr", 0.442, 0.3624, 0.8773], ["Zr", 0.5605, 0.2756, 0.7408], ["O", 0.2148, 0.3571, 0.7949], ["O", 0.1753, 0.3491, 0.6607], ["O", 0.6877, 0.24, 0.8064], ["O", 0.5678, 0.5437, 0.8108], ["Zr", 0.4636, 0.8117, 0.6856], ["Zr", 0.6636, 0.5372, 0.935], ["O", 0.1343, 0.7571, 0.8519], ["O", 0.1349, 0.0949, 0.7548], ["O", 0.8693, 0.0045, 0.8161]]}, "structure_after_r2scan": {"lattice_angstrom": [[9.567, 5.524, 0.0], [-9.567, 5.524, 0.0], [0.0, 0.0, 45.175]], "sites_fractional": [["Ga", 0.9994, 0.4964, 0.6206], ["Ga", 0.1694, 0.8378, 0.6234], ["Ga", 0.9975, 0.9943, 0.6225], ["Ga", 0.1657, 0.329, 0.6208], ["Ga", 0.3292, 0.6588, 0.6198], ["Ga", 0.335, 0.1677, 0.6164], ["Ga", 0.4987, 0.4945, 0.62], ["Ga", 0.6631, 0.8295, 0.624], ["Ga", 0.4989, 0.9964, 0.6206], ["Ga", 0.6673, 0.3293, 0.6189], ["Ga", 0.8352, 0.6636, 0.6208], ["Ga", 0.8347, 0.1633, 0.6225], ["N", 0.1655, 0.6671, 0.6078], ["N", 0.3354, 0.9983, 0.6057], ["N", 0.1624, 0.161, 0.6069], ["N", 0.3337, 0.4956, 0.6062], ["N", 0.4978, 0.8287, 0.6076], ["N", 0.504, 0.3344, 0.6045], ["N", 0.667, 0.6654, 0.6082], ["N", 0.8304, 0.9935, 0.6076], ["N", 0.6667, 0.1612, 0.6072], ["N", 0.8344, 0.4979, 0.6065], ["N", 0.0002, 0.8306, 0.6073], ["N", 0.9991, 0.3302, 0.6067], ["Ga", 0.1662, 0.6674, 0.5642], ["Ga", 0.3334, 0.9986, 0.5631], ["Ga", 0.1647, 0.1656, 0.5635], ["Ga", 0.3334, 0.4992, 0.5633], ["Ga", 0.5005, 0.8329, 0.564], ["Ga", 0.5011, 0.3343, 0.5624], ["Ga", 0.6671, 0.6675, 0.5643], ["Ga", 0.8328, 0.9989, 0.5645], ["Ga", 0.6669, 0.1654, 0.5638], ["Ga", 0.8339, 0.5003, 0.5634], ["Ga", 0.0005, 0.8335, 0.5642], ["Ga", 0.9994, 0.3326, 0.5638], ["N", 0.0, 0.5, 0.5494], ["N", 0.1667, 0.8333, 0.5494], ["N", 0.0, 0.0, 0.5494], ["N", 0.1667, 0.3333, 0.5494], ["N", 0.3333, 0.6667, 0.5494], ["N", 0.3333, 0.1667, 0.5494], ["N", 0.5, 0.5, 0.5494], ["N", 0.6667, 0.8333, 0.5494], ["N", 0.5, 0.0, 0.5494], ["N", 0.6667, 0.3333, 0.5494], ["N", 0.8333, 0.6667, 0.5494], ["N", 0.8333, 0.1667, 0.5494], ["Ga", 0.0, 0.5, 0.5061], ["Ga", 0.1667, 0.8333, 0.5061], ["Ga", 0.0, 0.0, 0.5061], ["Ga", 0.1667, 0.3333, 0.5061], ["Ga", 0.3333, 0.6667, 0.5061], ["Ga", 0.3333, 0.1667, 0.5061], ["Ga", 0.5, 0.5, 0.5061], ["Ga", 0.6667, 0.8333, 0.5061], ["Ga", 0.5, 0.0, 0.5061], ["Ga", 0.6667, 0.3333, 0.5061], ["Ga", 0.8333, 0.6667, 0.5061], ["Ga", 0.8333, 0.1667, 0.5061], ["N", 0.1667, 0.6667, 0.4919], ["N", 0.3333, 1.0, 0.4919], ["N", 0.1667, 0.1667, 0.4919], ["N", 0.3333, 0.5, 0.4919], ["N", 0.5, 0.8333, 0.4919], ["N", 0.5, 0.3333, 0.4919], ["N", 0.6667, 0.6667, 0.4919], ["N", 0.8333, 1.0, 0.4919], ["N", 0.6667, 0.1667, 0.4919], ["N", 0.8333, 0.5, 0.4919], ["N", 0.0, 0.8333, 0.4919], ["N", 1.0, 0.3333, 0.4919], ["Ga", 0.1667, 0.6667, 0.4486], ["Ga", 0.3333, 1.0, 0.4486], ["Ga", 0.1667, 0.1667, 0.4486], ["Ga", 0.3333, 0.5, 0.4486], ["Ga", 0.5, 0.8333, 0.4486], ["Ga", 0.5, 0.3333, 0.4486], ["Ga", 0.6667, 0.6667, 0.4486], ["Ga", 0.8333, 1.0, 0.4486], ["Ga", 0.6667, 0.1667, 0.4486], ["Ga", 0.8333, 0.5, 0.4486], ["Ga", 0.0, 0.8333, 0.4486], ["Ga", 1.0, 0.3333, 0.4486], ["N", 0.0, 0.5, 0.4344], ["N", 0.1667, 0.8333, 0.4344], ["N", 0.0, 0.0, 0.4344], ["N", 0.1667, 0.3333, 0.4344], ["N", 0.3333, 0.6667, 0.4344], ["N", 0.3333, 0.1667, 0.4344], ["N", 0.5, 0.5, 0.4344], ["N", 0.6667, 0.8333, 0.4344], ["N", 0.5, 0.0, 0.4344], ["N", 0.6667, 0.3333, 0.4344], ["N", 0.8333, 0.6667, 0.4344], ["N", 0.8333, 0.1667, 0.4344], ["Ga", 0.0, 0.5, 0.3911], ["Ga", 0.1667, 0.8333, 0.3911], ["Ga", 0.0, 0.0, 0.3911], ["Ga", 0.1667, 0.3333, 0.3911], ["Ga", 0.3333, 0.6667, 0.3911], ["Ga", 0.3333, 0.1667, 0.3911], ["Ga", 0.5, 0.5, 0.3911], ["Ga", 0.6667, 0.8333, 0.3911], ["Ga", 0.5, 0.0, 0.3911], ["Ga", 0.6667, 0.3333, 0.3911], ["Ga", 0.8333, 0.6667, 0.3911], ["Ga", 0.8333, 0.1667, 0.3911], ["N", 0.1667, 0.6667, 0.377], ["N", 0.3333, 1.0, 0.377], ["N", 0.1667, 0.1667, 0.377], ["N", 0.3333, 0.5, 0.377], ["N", 0.5, 0.8333, 0.377], ["N", 0.5, 0.3333, 0.377], ["N", 0.6667, 0.6667, 0.377], ["N", 0.8333, 1.0, 0.377], ["N", 0.6667, 0.1667, 0.377], ["N", 0.8333, 0.5, 0.377], ["N", 0.0, 0.8333, 0.377], ["N", 1.0, 0.3333, 0.377], ["H", 0.3333, 1.0, 0.3544], ["H", 0.1667, 0.1667, 0.3544], ["H", 0.3333, 0.5, 0.3544], ["H", 0.5, 0.8333, 0.3544], ["H", 0.6667, 0.6667, 0.3544], ["H", 0.6667, 0.1667, 0.3544], ["H", 0.8333, 0.5, 0.3544], ["H", 0.0, 0.8333, 0.3544], ["H", 1.0, 0.3333, 0.3544], ["Ga", 0.002, 0.504, 0.0011], ["Ga", 0.1642, 0.8382, 0.0025], ["Ga", 0.0071, 0.0077, 0.9962], ["Ga", 0.1628, 0.3355, 0.0002], ["Ga", 0.3319, 0.6688, 0.9991], ["Ga", 0.3373, 0.1728, 0.001], ["Ga", 0.4983, 0.5019, 0.0015], ["Ga", 0.6691, 0.8364, 0.0002], ["Ga", 0.4992, 0.0016, 0.9994], ["Ga", 0.6702, 0.3387, 0.9998], ["Ga", 0.8349, 0.6683, 0.0021], ["Ga", 0.8311, 0.1684, 0.9989], ["N", 0.1695, 0.672, 0.0144], ["N", 0.3344, 0.0044, 0.0146], ["N", 0.1695, 0.1719, 0.0137], ["N", 0.3309, 0.5024, 0.0135], ["N", 0.4991, 0.8337, 0.0137], ["N", 0.5033, 0.3387, 0.0147], ["N", 0.6657, 0.6681, 0.0143], ["N", 0.8385, 0.0038, 0.0131], ["N", 0.6651, 0.1681, 0.0142], ["N", 0.8348, 0.5033, 0.0156], ["N", 0.9982, 0.8399, 0.0144], ["N", 0.9987, 0.3339, 0.0149], ["Ga", 0.1672, 0.667, 0.0576], ["Ga", 0.3344, 0.0009, 0.0576], ["Ga", 0.1663, 0.1667, 0.057], ["Ga", 0.3324, 0.5002, 0.0574], ["Ga", 0.4997, 0.8335, 0.0571], ["Ga", 0.501, 0.3339, 0.0577], ["Ga", 0.6666, 0.6672, 0.0576], ["Ga", 0.8351, 0.0012, 0.0565], ["Ga", 0.6668, 0.1668, 0.0571], ["Ga", 0.8333, 0.4999, 0.058], ["Ga", 0.9995, 0.8351, 0.0575], ["Ga", 0.9994, 0.3328, 0.0575], ["N", 0.0, 0.5, 0.0717], ["N", 0.1667, 0.8333, 0.0717], ["N", 0.0, 0.0, 0.0717], ["N", 0.1667, 0.3333, 0.0717], ["N", 0.3333, 0.6667, 0.0717], ["N", 0.3333, 0.1667, 0.0717], ["N", 0.5, 0.5, 0.0717], ["N", 0.6667, 0.8333, 0.0717], ["N", 0.5, 0.0, 0.0717], ["N", 0.6667, 0.3333, 0.0717], ["N", 0.8333, 0.6667, 0.0717], ["N", 0.8333, 0.1667, 0.0717], ["Ga", 0.0, 0.5, 0.115], ["Ga", 0.1667, 0.8333, 0.115], ["Ga", 0.0, 0.0, 0.115], ["Ga", 0.1667, 0.3333, 0.115], ["Ga", 0.3333, 0.6667, 0.115], ["Ga", 0.3333, 0.1667, 0.115], ["Ga", 0.5, 0.5, 0.115], ["Ga", 0.6667, 0.8333, 0.115], ["Ga", 0.5, 0.0, 0.115], ["Ga", 0.6667, 0.3333, 0.115], ["Ga", 0.8333, 0.6667, 0.115], ["Ga", 0.8333, 0.1667, 0.115], ["N", 0.1667, 0.6667, 0.1292], ["N", 0.3333, 1.0, 0.1292], ["N", 0.1667, 0.1667, 0.1292], ["N", 0.3333, 0.5, 0.1292], ["N", 0.5, 0.8333, 0.1292], ["N", 0.5, 0.3333, 0.1292], ["N", 0.6667, 0.6667, 0.1292], ["N", 0.8333, 1.0, 0.1292], ["N", 0.6667, 0.1667, 0.1292], ["N", 0.8333, 0.5, 0.1292], ["N", 0.0, 0.8333, 0.1292], ["N", 1.0, 0.3333, 0.1292], ["Ga", 0.1667, 0.6667, 0.1725], ["Ga", 0.3333, 1.0, 0.1725], ["Ga", 0.1667, 0.1667, 0.1725], ["Ga", 0.3333, 0.5, 0.1725], ["Ga", 0.5, 0.8333, 0.1725], ["Ga", 0.5, 0.3333, 0.1725], ["Ga", 0.6667, 0.6667, 0.1725], ["Ga", 0.8333, 1.0, 0.1725], ["Ga", 0.6667, 0.1667, 0.1725], ["Ga", 0.8333, 0.5, 0.1725], ["Ga", 0.0, 0.8333, 0.1725], ["Ga", 1.0, 0.3333, 0.1725], ["N", 0.0, 0.5, 0.1866], ["N", 0.1667, 0.8333, 0.1866], ["N", 0.0, 0.0, 0.1866], ["N", 0.1667, 0.3333, 0.1866], ["N", 0.3333, 0.6667, 0.1866], ["N", 0.3333, 0.1667, 0.1866], ["N", 0.5, 0.5, 0.1866], ["N", 0.6667, 0.8333, 0.1866], ["N", 0.5, 0.0, 0.1866], ["N", 0.6667, 0.3333, 0.1866], ["N", 0.8333, 0.6667, 0.1866], ["N", 0.8333, 0.1667, 0.1866], ["Ga", 0.0, 0.5, 0.23], ["Ga", 0.1667, 0.8333, 0.23], ["Ga", 0.0, 0.0, 0.23], ["Ga", 0.1667, 0.3333, 0.23], ["Ga", 0.3333, 0.6667, 0.23], ["Ga", 0.3333, 0.1667, 0.23], ["Ga", 0.5, 0.5, 0.23], ["Ga", 0.6667, 0.8333, 0.23], ["Ga", 0.5, 0.0, 0.23], ["Ga", 0.6667, 0.3333, 0.23], ["Ga", 0.8333, 0.6667, 0.23], ["Ga", 0.8333, 0.1667, 0.23], ["N", 0.1667, 0.6667, 0.2441], ["N", 0.3333, 1.0, 0.2441], ["N", 0.1667, 0.1667, 0.2441], ["N", 0.3333, 0.5, 0.2441], ["N", 0.5, 0.8333, 0.2441], ["N", 0.5, 0.3333, 0.2441], ["N", 0.6667, 0.6667, 0.2441], ["N", 0.8333, 1.0, 0.2441], ["N", 0.6667, 0.1667, 0.2441], ["N", 0.8333, 0.5, 0.2441], ["N", 0.0, 0.8333, 0.2441], ["N", 1.0, 0.3333, 0.2441], ["H", 0.3333, 1.0, 0.2667], ["H", 0.1667, 0.1667, 0.2667], ["H", 0.3333, 0.5, 0.2667], ["H", 0.5, 0.8333, 0.2667], ["H", 0.6667, 0.6667, 0.2667], ["H", 0.6667, 0.1667, 0.2667], ["H", 0.8333, 0.5, 0.2667], ["H", 0.0, 0.8333, 0.2667], ["H", 1.0, 0.3333, 0.2667], ["N", 0.427, 0.3475, 0.7509], ["O", 0.2264, 0.5769, 0.8226], ["O", 0.7973, 0.7901, 0.8539], ["O", 0.9856, 0.4337, 0.7172], ["O", 0.5274, 0.862, 0.7268], ["O", 0.3148, 0.1049, 0.8028], ["O", 0.4463, 0.8447, 0.9068], ["O", 0.7052, 0.8947, 0.8951], ["O", 0.648, 0.1408, 0.9055], ["Zr", 0.0625, 0.5707, 0.8822], ["Al", 0.8503, 0.3585, 0.946], ["O", 0.9658, 0.9674, 0.6636], ["Zr", 0.1854, 0.9281, 0.8741], ["O", 0.7682, 0.7644, 0.7722], ["N", 0.8315, 0.176, 0.9564], ["Al", 0.991, 0.1761, 0.9421], ["O", 0.2497, 0.7851, 0.7737], ["Zr", 0.9087, 0.0067, 0.8658], ["Zr", 0.1485, 0.4676, 0.6858], ["O", 0.995, 0.4828, 0.6619], ["N", 0.1814, 0.8818, 0.6641], ["O", 0.8315, 0.8118, 0.7092], ["Al", 0.6615, 0.7191, 0.8825], ["Zr", 0.2239, 0.281, 0.7525], ["Zr", 0.7416, 0.0819, 0.8069], ["O", 0.1552, 0.3342, 0.9577], ["N", 0.9414, 0.4186, 0.8481], ["O", 0.7382, 0.0701, 0.8541], ["O", 0.3446, 0.3974, 0.8444], ["Zr", 0.324, 0.4879, 0.932], ["O", 0.8898, 0.4208, 0.9077], ["Zr", 0.7178, 0.4383, 0.8143], ["N", 0.5216, 0.714, 0.8544], ["O", 0.4458, 0.0527, 0.7589], ["Zr", 0.5855, 0.542, 0.7628], ["O", 0.5751, 0.6521, 0.7255], ["O", 0.841, 0.0481, 0.7164], ["N", 0.952, 0.1829, 0.9017], ["Zr", 0.469, 0.1169, 0.8279], ["N", 0.038, 0.0338, 0.9526], ["O", 0.6889, 0.4316, 0.7699], ["O", 0.3734, 0.1849, 0.6558], ["Zr", 0.8224, 0.4366, 0.6929], ["O", 0.3144, 0.6562, 0.9561], ["O", 0.6689, 0.8468, 0.9598], ["Zr", 0.0951, 0.6844, 0.8085], ["O", 0.391, 0.9733, 0.861], ["O", 0.3595, 0.1925, 0.9601], ["N", 0.0552, 0.2231, 0.8479], ["Zr", 0.6538, 0.9756, 0.9336], ["O", 0.9416, 0.6299, 0.7125], ["Al", 0.221, 0.1315, 0.9336], ["O", 0.1867, 0.4876, 0.8958], ["O", 0.151, 0.8441, 0.9618], ["Zr", 0.0112, 0.8214, 0.6901], ["O", 0.3098, 0.1514, 0.8596], ["Zr", 0.4208, 0.5857, 0.8216], ["Zr", 0.2285, 0.9718, 0.7638], ["Zr", 0.1993, 0.1886, 0.827], ["O", 0.4396, 0.1606, 0.7038], ["O", 0.7801, 0.6855, 0.9075], ["O", 0.8821, 0.6295, 0.8198], ["O", 0.4671, 0.9712, 0.6633], ["Zr", 0.4664, 0.8652, 0.7722], ["O", 0.5115, 0.5537, 0.902], ["Zr", 0.5341, 0.8962, 0.8644], ["O", 0.0627, 0.8394, 0.7904], ["O", 0.4734, 0.6822, 0.7801], ["N", 0.6419, 0.445, 0.708], ["O", 0.1125, 0.3138, 0.7222], ["Zr", 0.9812, 0.8159, 0.9319], ["O", 0.7345, 0.2606, 0.7239], ["Zr", 0.6669, 0.6276, 0.6884], ["O", 0.8368, 0.1437, 0.6622], ["Zr", 0.295, 0.8198, 0.9363], ["O", 0.4878, 0.5059, 0.9593], ["O", 0.5703, 0.351, 0.9075], ["O", 0.8305, 0.6684, 0.9609], ["Zr", 0.0543, 0.3913, 0.8115], ["O", 0.5715, 0.3233, 0.8463], ["Al", 0.3493, 0.0337, 0.6747], ["O", 0.6688, 0.3301, 0.6598], ["Al", 0.5156, 0.3213, 0.6771], ["O", 0.917, 0.2319, 0.7804], ["Al", 0.8292, 0.9955, 0.6776], ["N", 0.1117, 0.7546, 0.9077], ["O", 0.8426, 0.6559, 0.6629], ["Zr", 0.0986, 0.6391, 0.739], ["N", 0.0259, 0.5213, 0.78], ["Zr", 0.8301, 0.2514, 0.8799], ["O", 0.2525, 0.6437, 0.7152], ["O", 0.6905, 0.987, 0.7677], ["Al", 0.1269, 0.3038, 0.885], ["Zr", 0.7171, 0.8562, 0.7387], ["O", 0.3201, 0.6396, 0.6612], ["O", 0.9951, 0.4958, 0.9617], ["Zr", 0.8819, 0.8179, 0.8115], ["Zr", 0.5154, 0.1747, 0.9344], ["O", 0.0286, 0.9534, 0.8958], ["O", 0.5141, 0.4764, 0.6608], ["N", 0.5207, 0.9516, 0.8148], ["N", 0.6479, 0.8262, 0.6678], ["N", 0.4883, 0.9926, 0.9568], ["Zr", 0.8977, 0.2343, 0.7361], ["O", 0.0643, 0.9732, 0.8397], ["O", 0.1492, 0.857, 0.7265], ["N", 0.6793, 0.3496, 0.9575], ["O", 0.3007, 0.039, 0.9147], ["N", 0.2618, 0.2892, 0.9083], ["Zr", 0.4346, 0.3492, 0.8778], ["Zr", 0.5548, 0.256, 0.7406], ["O", 0.2028, 0.3318, 0.7942], ["O", 0.1747, 0.343, 0.6607], ["O", 0.6745, 0.2316, 0.8082], ["O", 0.5842, 0.5315, 0.8085], ["Zr", 0.4624, 0.8061, 0.6854], ["Zr", 0.6567, 0.5251, 0.9351], ["O", 0.1335, 0.7389, 0.8522], ["O", 0.1319, 0.0805, 0.7554], ["O", 0.8599, 0.9897, 0.8163]]}, "definitions": "The barrier for holes is the channel's valence edge less the insulator's, and that for electrons is the insulator's conduction edge less the channel's. By our own rule, the glass's valence edge passes over one filled level for every 20 anions, which in oxides usually puts it 0.2 to 0.7 eV under the highest, and with nitrogen can put it further. Its conduction edge passes over up to as many empty levels that are spread over fewer than ten atoms.", "run_times": ["r²SCAN and HSE06 on the channel's crystal (4 atoms): 11 s on 16 vCPUs (Intel Xeon).", "melt, quench and vibrations of the glass with PET-MAD, 6 runs (109 atoms): 1,829 to 2,073 s each on 4 vCPUs (AMD EPYC).", "r²SCAN relaxation of the glass in the DFT code, 6 runs (109 atoms): 206 to 485 s each on 16 vCPUs (AMD EPYC, Intel Xeon).", "levels of the glass in the DFT code, once with HSE06 and twice with dielectric-dependent PBE0, 6 runs (109 atoms): 236 to 750 s each on 16 vCPUs (AMD EPYC, Intel Xeon).", "melt and quench of the insulator on the channel with PET-MAD, 10 runs (288 atoms): 1,097 to 1,921 s each on 16 vCPUs (AMD EPYC, Intel Xeon).", "r²SCAN relaxation of the stack in the DFT code, 10 runs (378 atoms): 381 to 958 s each on 16 vCPUs (AMD EPYC, Intel Xeon)."]}